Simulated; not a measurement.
{"formula": "BaTh(PO4)2", "space_group": "C2/c", "property": "Raman spectrum", "method": {"name": "harmonic modes at Γ, from force constants, Born charges and Raman tensors by perturbation theory in r²SCAN, with Placzek's formula for a powder's areas at 532 nm and 300 K, off resonance", "program": "The DFT code, with our own scripts for the modes, their symmetries and their areas", "known_error": "In our tests on 40 insulators, half of 110 measured Raman lines were met within 1.4%, and nine in ten within 7%; the line of largest area was the one that is measured strongest in 8 of 10 crystals (whose spectra we took from memory), and no efficiency was set against a measured one."}, "notes": ["Strongest means of largest area. Widths aren't calculated, and a narrow line may stand taller.", "Only a few kinds of bond are examined in naming a mode's motion, so it may also stretch others.", "The vibrations are calculated without spin–orbit coupling, which can shift them with such heavy atoms.", "The remaining notes are on the crystal's structure and ground state.", "The gap in r²SCAN is typically 20 to 30% too narrow, by our tests.", "With spin–orbit coupling a gap in r²SCAN is usually too narrow, so it needn't be nearer the real one than the gap without."], "structure": {"cell": {"a": 12.769, "b": 5.453, "c": 9.544, "beta": 101.76}, "sites": [["Ba", "4c", 0.25, 0.25, 0], ["Th", "4e", 0, 0.1774, 0.25], ["P", "8f", 0.0919, 0.2654, 0.6089], ["O", "8f", 0.0267, 0.1905, 0.9116], ["O", "8f", 0.1112, 0.4819, 0.1801], ["O", "8f", 0.1274, 0.2775, 0.4641], ["O", "8f", 0.1537, 0.0603, 0.7034]], "relaxed_in": "r²SCAN", "starting_structure": "a calculated one from the Materials Project"}, "values": {"lines_allowed_by_symmetry": 33, "strongest_line_cm-1": 951, "strongest_line_percent_of_area": 25, "strongest_line_efficiency_1e-9_per_cm_per_sr": 51, "total_efficiency_1e-9_per_cm_per_sr": 200, "lines": [{"frequency_cm-1": 68, "symmetry": "Bg", "area_percent_of_strongest": 3, "kinetic_energy_and_motion": "Th 61%, O 28%"}, {"frequency_cm-1": 81, "symmetry": "Ag", "area_percent_of_strongest": "<1", "kinetic_energy_and_motion": "Th 74%, O 19%"}, {"frequency_cm-1": 94, "symmetry": "Bg", "area_percent_of_strongest": 1, "kinetic_energy_and_motion": "Th 87%"}, {"frequency_cm-1": 149, "symmetry": "Bg", "area_percent_of_strongest": 3, "kinetic_energy_and_motion": "O 89%; turns PO₄ groups"}, {"frequency_cm-1": 179, "symmetry": "Ag", "area_percent_of_strongest": 12, "kinetic_energy_and_motion": "O 83%; turns PO₄ groups"}, {"frequency_cm-1": 181, "symmetry": "Bg", "area_percent_of_strongest": 1, "kinetic_energy_and_motion": "O 71%, P 20%"}, {"frequency_cm-1": 195, "symmetry": "Ag", "area_percent_of_strongest": 8, "kinetic_energy_and_motion": "O 65%, P 32%; shifts PO₄ groups"}, {"frequency_cm-1": 203, "symmetry": "Bg", "area_percent_of_strongest": 6, "kinetic_energy_and_motion": "O 65%, P 28%; shifts PO₄ groups"}, {"frequency_cm-1": 211, "symmetry": "Ag", "area_percent_of_strongest": 8, "kinetic_energy_and_motion": "O 66%, P 22%; shifts PO₄ groups"}, {"frequency_cm-1": 218, "symmetry": "Ag", "area_percent_of_strongest": 4, "kinetic_energy_and_motion": "O 97%; turns PO₄ groups"}, {"frequency_cm-1": 229, "symmetry": "Ag", "area_percent_of_strongest": 5, "kinetic_energy_and_motion": "O 90%; turns PO₄ groups"}, {"frequency_cm-1": 230, "symmetry": "Bg", "area_percent_of_strongest": 2, "kinetic_energy_and_motion": "O 71%, P 17%; shifts PO₄ groups"}, {"frequency_cm-1": 251, "symmetry": "Bg", "area_percent_of_strongest": 2, "kinetic_energy_and_motion": "O 84%; turns PO₄ groups"}, {"frequency_cm-1": 259, "symmetry": "Bg", "area_percent_of_strongest": 2, "kinetic_energy_and_motion": "O 80%; turns PO₄ groups"}, {"frequency_cm-1": 261, "symmetry": "Ag", "area_percent_of_strongest": 55, "kinetic_energy_and_motion": "O 75%, P 24%; shifts PO₄ groups"}, {"frequency_cm-1": 411, "symmetry": "Bg", "area_percent_of_strongest": 5, "kinetic_energy_and_motion": "O 98%; bends PO₄ groups"}, {"frequency_cm-1": 415, "symmetry": "Ag", "area_percent_of_strongest": 30, "kinetic_energy_and_motion": "O 99%; bends PO₄ groups"}, {"frequency_cm-1": 442, "symmetry": "Ag", "area_percent_of_strongest": 20, "kinetic_energy_and_motion": "O 99%; bends PO₄ groups"}, {"frequency_cm-1": 443, "symmetry": "Bg", "area_percent_of_strongest": 37, "kinetic_energy_and_motion": "O 100%; bends PO₄ groups"}, {"frequency_cm-1": 555, "symmetry": "Bg", "area_percent_of_strongest": 1, "kinetic_energy_and_motion": "O 76%, P 24%; bends PO₄ groups"}, {"frequency_cm-1": 559, "symmetry": "Ag", "area_percent_of_strongest": 2, "kinetic_energy_and_motion": "O 78%, P 22%; bends PO₄ groups"}, {"frequency_cm-1": 566, "symmetry": "Ag", "area_percent_of_strongest": 3, "kinetic_energy_and_motion": "O 80%, P 20%; bends PO₄ groups"}, {"frequency_cm-1": 569, "symmetry": "Bg", "area_percent_of_strongest": 3, "kinetic_energy_and_motion": "O 81%, P 19%; bends PO₄ groups"}, {"frequency_cm-1": 608, "symmetry": "Bg", "area_percent_of_strongest": "<1", "kinetic_energy_and_motion": "O 77%, P 22%; bends PO₄ groups"}, {"frequency_cm-1": 640, "symmetry": "Ag", "area_percent_of_strongest": 23, "kinetic_energy_and_motion": "O 81%, P 18%; bends PO₄ groups"}, {"frequency_cm-1": 945, "symmetry": "Bg", "area_percent_of_strongest": "<1", "kinetic_energy_and_motion": "O 99%; stretches P–O symmetrically"}, {"frequency_cm-1": 951, "symmetry": "Ag", "area_percent_of_strongest": 100, "kinetic_energy_and_motion": "O 98%; stretches P–O symmetrically"}, {"frequency_cm-1": 1004, "symmetry": "Ag", "area_percent_of_strongest": "<1", "kinetic_energy_and_motion": "O 57%, P 43%; stretches P–O antisymmetrically"}, {"frequency_cm-1": 1011, "symmetry": "Bg", "area_percent_of_strongest": 2, "kinetic_energy_and_motion": "O 59%, P 41%; stretches P–O antisymmetrically"}, {"frequency_cm-1": 1013, "symmetry": "Ag", "area_percent_of_strongest": 21, "kinetic_energy_and_motion": "O 56%, P 44%; stretches P–O antisymmetrically"}, {"frequency_cm-1": 1030, "symmetry": "Bg", "area_percent_of_strongest": 6, "kinetic_energy_and_motion": "O 55%, P 45%; stretches P–O antisymmetrically"}, {"frequency_cm-1": 1045, "symmetry": "Bg", "area_percent_of_strongest": 19, "kinetic_energy_and_motion": "O 57%, P 43%; stretches P–O antisymmetrically"}, {"frequency_cm-1": 1045, "symmetry": "Ag", "area_percent_of_strongest": 5, "kinetic_energy_and_motion": "O 56%, P 44%; stretches P–O antisymmetrically"}], "optical_modes_by_where_symmetry_allows_them": {"Raman": "16Ag + 17Bg", "infrared": "18Au + 18Bu"}, "mean_electronic_permittivity": 3.15}, "ground_state": {"method": "r²SCAN", "program": "dft", "energy_above_hull_meV_per_atom": 0, "magnetic_order": "none"}, "notes_on_the_results": {"notes": ["In the vibration at 951 cm⁻¹, with the largest move of an atom taken as 0.1 Å, the first-order changes of length include +0.06 to +0.11 Å for P–O (1.53 to 1.55 Å long), −0.06 to −0.01 Å for Th–O (2.37 to 2.51 Å long, and changing most at 2.37) and −0.08 to −0.01 Å for Ba–O (2.82 to 3.26 Å long, and changing most at 2.82).", "For the three strongest lines, the sites with at least 15% of the kinetic energy are: O4 (30%), O3 (26%), O1 (25%) and O2 (17%) in the Ag line at 951 cm⁻¹; O3 (31%), O1 (30%) and P (24%) in the Ag line at 261 cm⁻¹; O4 (36%), O2 (25%) and O3 (24%) in the Bg line at 443 cm⁻¹. An element's sites are numbered in the structure's order.", "A separate calculation of its harmonic spectrum, by frozen waves, found no imaginary mode at its own wavevectors."]}, "run_times": {"this_property": ["r²SCAN DFPT Γ-point phonons, permittivity and Born charges with their ground state (24 atoms, 30 k-points, further k-points of its own for the field's response): 44 s on 16 vCPUs (AMD EPYC).", "r²SCAN DFPT Raman tensors and χ⁽²⁾ with their ground state (24 atoms, 18 k-points, 32-point k-mesh for the density and further k-points of its own for the field's response): 52 s on 16 vCPUs (Intel Xeon).", "Together these used 26 vCPU-minutes."]}}